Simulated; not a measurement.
{"subject": "GaP with Ge on 3.12% of the P sites (7.7×10²⁰ cm⁻³)", "series": ["Dopants on 3.12% of the P sites of GaP (7.7×10²⁰ cm⁻³)", "Ge on P in GaP"], "host": {"name": "GaP", "space_group": "F-43m", "conventional_vectors_ang": {"a": [5.452, 0.0, 0.0], "b": [0.0, 5.452, 0.0], "c": [0.0, 0.0, 5.452]}, "about": "Its lattice was relaxed beforehand in our DFT code, with r²SCAN.", "conduction_edge_at": "0.86 of the way from Γ to X", "valence_edge_at": "Γ"}, "cell": {"about": "One neutral dopant in a periodic cell with the undoped lattice, so the dopants form an ordered array, all of them substitutional, with no pairs, clusters or compensating defects. It doesn't show whether so much can be dissolved, or how much of it would be active in a real sample. In particular, one neutral dopant can't form a negative DX centre by taking another's electron.", "formula": "Ga32P31Ge", "nearest_dopants_apart_ang": 10.9, "vectors_ang": [[10.904, 0.0, 0.0], [0.0, 10.904, 0.0], [0.0, 0.0, 10.904]]}, "structure": {"method": "r²SCAN in VASP 6.6.1 (our patched build), on a k-mesh of 3×3×3, through Γ, with our own optimiser. PBEsol first relaxed 6 starts with no symmetry in a cell of 64 atoms: the dopant on its site, with its neighbours moved out or in, with a bond broken in either of two ways, and shaken. r²SCAN then relaxed the lowest few there, each with the symmetry that it nearly had, and the best once more with no symmetry and a bond stretched. A form with less symmetry is taken only if it's lower by about 0.03 eV. In r²SCAN, a dopant whose valence differs from the replaced atom's began with a moment, and unless one is given lost it, or was lower without it. A hybrid's own relaxation, which wasn't run, might trap a carrier that this leaves free.", "site": "P site, beside 4 Ga", "point_group": "-43m", "keeps_the_site's_symmetry": true, "dopant's_move_ang": 0.0, "bonds_ang": ["Ga 2.390", "Ga 2.390", "Ga 2.390", "Ga 2.390"], "the_replaced_atom's_bonds_ang": ["Ga 2.361", "Ga 2.361", "Ga 2.361", "Ga 2.361"], "atoms_near_the_dopant_ang": ["Ge 0.000 0.000 0.000", "Ga 1.380 1.380 -1.380", "Ga 1.380 -1.380 1.380", "Ga -1.380 1.380 1.380", "Ga -1.380 -1.380 -1.380", "P -0.008 2.741 2.741", "P 0.008 2.741 -2.741", "P 0.008 -2.741 2.741", "P -0.008 -2.741 -2.741", "P 2.741 -0.008 2.741", "P 2.741 0.008 -2.741", "P 2.741 2.741 -0.008", "P 2.741 -2.741 0.008", "P -2.741 0.008 2.741", "P -2.741 -0.008 -2.741", "P -2.741 2.741 0.008", "P -2.741 -2.741 -0.008"]}, "lattice_strain": {"method": "r²SCAN in VASP 6.6.1 (our patched build): the doped cell's stress, less the undoped cell's and corrected for the plane waves' cutoff and the forces left on its atoms, over the host's stiffness. This is the strain that would free the cell, to first order, averaged over the dopant's orientations. It includes the free carriers' own effect. The bands below are at the undoped lattice, and the gap's further change is the undoped host's under this strain, in r²SCAN.", "known_error": "Against measured lattices, for 17 dopants in Si, Ge, diamond, GaAs, GaSb and two oxides, the median error in the strain over the dopants' density was 0.25 Å³, or 9%, with every sign right, which passed our check. In those oxides, Nb's in SrTiO₃ was 1% too large, and Sn's in In₂O₃ 37% too small. It has no layered host.", "mean_linear_strain_percent": 0.142, "linear_strain_over_the_dopants'_density_ang3": 1.84, "gap's_further_change_eV": 0.007}, "bands": {"method": "Each method is a self-consistent run in VASP 6.6.1 (our patched build) on the structure above, with a Gaussian smearing of 0.08 eV and no spin–orbit coupling. Our own script unfolds its orbitals by projecting them on the host's Bloch states. A doped cell's band edge is where most of the weight of the host's edge state has gone, so the dopant's own states may lie in the gap beyond it. Where the dopant splits degenerate states, an edge or valley is the mean of those that fold onto one k-point of the cell. Changes are from the same cell with no dopant, and an edge's own shift is against the mean potential at the cores of the host's atoms beyond the dopant's neighbours. A share on an atom is that of the weight within all the atoms' spheres. Carriers count as free where over half of their orbital (or 35%, if that gives a whole number of them) lies on the host's few states nearest the edge, or nearly all on its nearest dozen, and the edge itself holds some. Two filled orbitals that share one such state evenly count as one. The plane waves reach 430 eV, with the PAW files Ga_d_GW, Ge_d_GW and P_GW. The undoped host's Fermi surface for that many carriers comes from fine k-meshes of its primitive cell, in the same method, at 0 K, and gives the rigid bands' values. The unfolded band's shift and slope at 4 pairs of k-points then give the values with the dopant, and those with the same carriers in a uniform background in its place. Those points lie away from the array's Bragg planes, on HSE06's surface for the nearest of 0.5, 1, 2 or 3 carriers in the cell. An ordered array also slows an orbital just by mixing in the host's states that it folds nearby, as a random alloy wouldn't. So the slope is divided by that which the same mixture of up to 14 of the nearest would have in the rigid bands. The Fermi level and the edges keep the array's repulsion between those states, except among nearly level ones, whose mean is taken. The optical mass is ne²/ε₀ωp², with ωp unscreened, so a measured plasma edge lies lower by about √ε∞. It has no enhancement by phonons. None of these functionals has the carriers' dynamical screening, which narrows a real doped crystal's gap, and only the hybrid has part of their exchange. The array folds host states near the valence edge onto each other, and the dopant's self-consistent potential mixes them. The scattering potential is the root-mean-square matrix element between those that first become nearly level, about 0.27 eV from the edge and 0.58 Å⁻¹ apart, times the cell's volume. Where a second band is nearly level at the same wavevector, the mean includes the element with it too, which may be zero by symmetry. In the Born approximation the rate of scattering between them goes as its square. It isn't a mobility, and says nothing of scattering between other states. It's left out where the dopant mixes them strongly with further levels.", "known_error": "The masses missed our check against measured plasma energies: for 10 pairs of host and dopant, HSE06's median error was 32%, and the meta-GGAs' 19 to 34%. In HSE06, Mo in In₂O₃ got no mass, and counts as a miss. P in Ge was within 1%, Sn in In₂O₃ about 10% too light, C in GaAs 45% too heavy, and Nb in SrTiO₃ 65% too light. Two labs' masses for Al in ZnO themselves differ by a factor of 1.8. The rise of the absorption edge, or of the Fermi level over the valence edge, missed our check: for 10 donors in oxides and GaN, HSE06's was always above the measured one, by a median of 0.24 eV, or 82%, and the meta-GGAs' by 0.23 to 0.29 eV. It had the right order in 39 of the 41 pairs of one lab's samples that differ by over 0.05 eV. The gap's narrowing by carriers missed our check: for Si in β-Ga₂O₃ and Zn in GaAs, HSE06 gave only about 12% of that inferred from measurements, and the meta-GGAs about 5%. In our tests on F in ZnO and Al in Si, a cutoff of 620 eV with finer grids moved the meta-GGAs' change of gap, Fermi level and mass by at most 1%. For Al in 54 atoms of Si, a finer k-mesh moved HSE06's by 3%, 1% and under 1%. The array's shape matters. For 147 dopants in two shapes of cell, scaled to one concentration, r²SCAN's change of gap differed by a median of 0.012 eV (28% of it), and for one in ten by over 0.04 eV, or more than its own size. Between two shapes of cell, for 120 donors and acceptors in r²SCAN, the dopant's effect on the Fermi level differed by a median of 0.006 eV (2% of its depth), and for one in ten by over 0.04 eV (9%). Its effect on the mass differed by under 4% of the mass for nine in ten.", "HSE06, a screened hybrid": {"k_mesh": "2×2×2, shifted off Γ", "spin": "It was run without spin.", "outcome": "Each dopant gives 1 free hole to the host's valence band, or 7.7×10²⁰ cm⁻³.", "undoped_gap_eV": 2.262, "gap_change_eV": -0.186, "conduction_edge": {"shift_eV": 0.042, "weight_kept_percent": 99, "on_the_dopant_percent": 0.6}, "valence_edge": {"shift_eV": 0.228, "weight_kept_percent": 85, "on_the_dopant_percent": 9.7, "split_between": [{"shift_eV": -0.597, "weight_percent": 14}, {"shift_eV": 0.228, "weight_percent": 85}]}, "next_valleys": [{"band": "conduction", "at": "L", "from_the_edge_when_undoped_eV": 0.24, "change_eV": 0.001}, {"band": "conduction", "at": "Γ", "from_the_edge_when_undoped_eV": 0.508, "change_eV": 0.081}], "free_holes": {"with_the_dopant": {"fermi_level_below_the_valence_edge_eV": 0.193, "fermi_level_below_the_conduction_edge_eV": 2.269, "optical_mass_in_electron_masses": 0.446, "unscreened_plasma_energy_eV": 1.54}, "undoped_in_a_uniform_background": {"gap_change_eV": 0.001, "fermi_level_below_the_valence_edge_eV": 0.223, "optical_mass_in_electron_masses": 0.443, "unscreened_plasma_energy_eV": 1.55}, "undoped_with_rigid_bands": {"fermi_level_below_the_valence_edge_eV": 0.219, "optical_mass_in_electron_masses": 0.445, "unscreened_plasma_energy_eV": 1.55, "states_at_the_fermi_level_per_eV_cm3": 5.4e+21}}, "band_at_the_fermi_surface": {"slope_over_the_undoped_band's": 1.0, "at_each_pair_of_k_points": [1.03, 1.0, 0.99, 0.99], "with_only_the_seven_nearest_put_down_to_the_array": 0.92, "with_the_array's_own_slowing": 0.84, "weight_kept_percent": 72, "on_the_dopant_percent": 12.0, "mostly_in_its_shell": "p", "on_the_replaced_atom_when_undoped_percent": 2.3}, "scattering_potential_for_holes_eV_ang3": 130.0}, "r²SCAN, a meta-GGA": {"k_mesh": "6×6×6, shifted off Γ", "spin": "It was run without spin.", "outcome": "Each dopant gives 1 free hole to the host's valence band, or 7.7×10²⁰ cm⁻³.", "undoped_gap_eV": 1.85, "gap_change_eV": -0.148, "conduction_edge": {"shift_eV": 0.047, "weight_kept_percent": 99, "on_the_dopant_percent": 0.6}, "valence_edge": {"shift_eV": 0.195, "weight_kept_percent": 86, "on_the_dopant_percent": 9.2, "split_between": [{"shift_eV": -0.59, "weight_percent": 13}, {"shift_eV": 0.195, "weight_percent": 86}]}, "next_valleys": [{"band": "conduction", "at": "L", "from_the_edge_when_undoped_eV": 0.184, "change_eV": 0.0}, {"band": "conduction", "at": "Γ", "from_the_edge_when_undoped_eV": 0.486, "change_eV": 0.073}], "free_holes": {"with_the_dopant": {"fermi_level_below_the_valence_edge_eV": 0.19, "fermi_level_below_the_conduction_edge_eV": 1.892, "optical_mass_in_electron_masses": 0.454, "unscreened_plasma_energy_eV": 1.53}, "undoped_in_a_uniform_background": {"gap_change_eV": 0.024, "fermi_level_below_the_valence_edge_eV": 0.215, "optical_mass_in_electron_masses": 0.452, "unscreened_plasma_energy_eV": 1.53}, "undoped_with_rigid_bands": {"fermi_level_below_the_valence_edge_eV": 0.216, "optical_mass_in_electron_masses": 0.45, "unscreened_plasma_energy_eV": 1.54, "states_at_the_fermi_level_per_eV_cm3": 5.5e+21}, "rigid_bands'_change_with_spin_orbit_coupling": {"fermi_level's_depth_eV": 0.026, "optical_mass_percent": 5}}, "band_at_the_fermi_surface": {"slope_over_the_undoped_band's": 0.99, "at_each_pair_of_k_points": [1.02, 0.99, 0.98, 0.99], "with_only_the_seven_nearest_put_down_to_the_array": 0.92, "with_the_array's_own_slowing": 0.84, "weight_kept_percent": 74, "on_the_dopant_percent": 11.0, "mostly_in_its_shell": "p", "on_the_replaced_atom_when_undoped_percent": 2.3}, "scattering_potential_for_holes_eV_ang3": 110.0}, "TASK, a meta-GGA made for band gaps": {"k_mesh": "6×6×6, shifted off Γ", "spin": "It was run without spin.", "outcome": "Each dopant gives 1 free hole to the host's valence band, or 7.7×10²⁰ cm⁻³.", "undoped_gap_eV": 2.371, "gap_change_eV": -0.167, "conduction_edge": {"shift_eV": 0.052, "weight_kept_percent": 99, "on_the_dopant_percent": 0.6}, "valence_edge": {"shift_eV": 0.219, "weight_kept_percent": 86, "on_the_dopant_percent": 9.7, "split_between": [{"shift_eV": -0.623, "weight_percent": 13}, {"shift_eV": 0.219, "weight_percent": 85}]}, "next_valleys": [{"band": "conduction", "at": "L", "from_the_edge_when_undoped_eV": 0.232, "change_eV": 0.002}, {"band": "conduction", "at": "Γ", "from_the_edge_when_undoped_eV": 0.797, "change_eV": 0.042}], "free_holes": {"with_the_dopant": {"fermi_level_below_the_valence_edge_eV": 0.198, "fermi_level_below_the_conduction_edge_eV": 2.401, "optical_mass_in_electron_masses": 0.436, "unscreened_plasma_energy_eV": 1.56}, "undoped_with_rigid_bands": {"fermi_level_below_the_valence_edge_eV": 0.229, "optical_mass_in_electron_masses": 0.43, "unscreened_plasma_energy_eV": 1.57, "states_at_the_fermi_level_per_eV_cm3": 5.2e+21}}, "band_at_the_fermi_surface": {"slope_over_the_undoped_band's": 0.99, "at_each_pair_of_k_points": [1.01, 0.99, 0.98, 0.98], "with_only_the_seven_nearest_put_down_to_the_array": 0.91, "with_the_array's_own_slowing": 0.83, "weight_kept_percent": 73, "on_the_dopant_percent": 12.0, "mostly_in_its_shell": "p", "on_the_replaced_atom_when_undoped_percent": 2.3}, "scattering_potential_for_holes_eV_ang3": 130.0}, "LAK, a meta-GGA made for gaps and bonding": {"k_mesh": "6×6×6, shifted off Γ", "spin": "It was run without spin.", "outcome": "Each dopant gives 1 free hole to the host's valence band, or 7.7×10²⁰ cm⁻³.", "undoped_gap_eV": 2.245, "gap_change_eV": -0.174, "conduction_edge": {"shift_eV": 0.048, "weight_kept_percent": 99, "on_the_dopant_percent": 0.6}, "valence_edge": {"shift_eV": 0.221, "weight_kept_percent": 82, "on_the_dopant_percent": 11.0, "split_between": [{"shift_eV": -0.536, "weight_percent": 17}, {"shift_eV": 0.221, "weight_percent": 82}]}, "next_valleys": [{"band": "conduction", "at": "L", "from_the_edge_when_undoped_eV": 0.23, "change_eV": 0.001}, {"band": "conduction", "at": "Γ", "from_the_edge_when_undoped_eV": 0.665, "change_eV": 0.053}], "free_holes": {"with_the_dopant": {"fermi_level_below_the_valence_edge_eV": 0.174, "fermi_level_below_the_conduction_edge_eV": 2.245, "optical_mass_in_electron_masses": 0.489, "unscreened_plasma_energy_eV": 1.47}, "undoped_in_a_uniform_background": {"gap_change_eV": 0.021, "fermi_level_below_the_valence_edge_eV": 0.207, "optical_mass_in_electron_masses": 0.482, "unscreened_plasma_energy_eV": 1.49}, "undoped_with_rigid_bands": {"fermi_level_below_the_valence_edge_eV": 0.208, "optical_mass_in_electron_masses": 0.48, "unscreened_plasma_energy_eV": 1.49, "states_at_the_fermi_level_per_eV_cm3": 5.7e+21}}, "band_at_the_fermi_surface": {"slope_over_the_undoped_band's": 0.98, "at_each_pair_of_k_points": [1.01, 0.98, 0.97, 0.97], "with_only_the_seven_nearest_put_down_to_the_array": 0.89, "with_the_array's_own_slowing": 0.8, "weight_kept_percent": 68, "on_the_dopant_percent": 13.0, "mostly_in_its_shell": "p", "on_the_replaced_atom_when_undoped_percent": 2.3}, "scattering_potential_for_holes_eV_ang3": 130.0, "notes": ["The mass with the dopant is rough, and may change much with the cell, since the band keeps only 68% of its weight at the sampled k-points."]}, "agreement": "The methods agree on the number of free carriers. At the undoped lattice the gap narrows in HSE06, r²SCAN, TASK and LAK. Against the rigid bands', the optical mass changes by no more than 8% in HSE06, r²SCAN, TASK and LAK."}, "run_times": ["PBEsol relaxation of a doped cell in VASP, 6 runs (64 atoms): 172 to 451 s each on 8 vCPUs (AMD EPYC, Intel Xeon).", "r²SCAN relaxation of a doped cell in VASP, 2 runs (64 atoms): 655 to 7,602 s each on 32 vCPUs (AMD EPYC, Intel Xeon).", "r²SCAN bands of the doped cell in VASP (64 atoms): 1,326 s on 32 vCPUs (Intel Xeon).", "r²SCAN stress of the doped cell in VASP (64 atoms): 1,646 s on 32 vCPUs (AMD EPYC).", "r²SCAN stress of the undoped cell in VASP (64 atoms): 1,033 s on 32 vCPUs (Intel Xeon).", "r²SCAN bands of the undoped cell in VASP (64 atoms): 850 s on 32 vCPUs (Intel Xeon).", "r²SCAN bands of the undoped cell with carriers in a uniform background in VASP (64 atoms): 837 s on 32 vCPUs (AMD EPYC).", "TASK bands of the doped cell in VASP (64 atoms): 2,745 s on 32 vCPUs (AMD EPYC).", "TASK bands of the undoped cell in VASP (64 atoms): 3,886 s on 32 vCPUs (AMD EPYC).", "the undoped cell's bands in VASP, with no result, 2 runs: 4,205 to 4,644 s each on 32 vCPUs (AMD EPYC, Intel Xeon).", "LAK bands of the doped cell in VASP (64 atoms): 1,207 s on 32 vCPUs (Intel Xeon).", "LAK bands of the undoped cell in VASP (64 atoms): 1,204 s on 32 vCPUs (AMD EPYC).", "LAK bands of the undoped cell with carriers in a uniform background in VASP (64 atoms): 967 s on 32 vCPUs (Intel Xeon).", "HSE06 bands of the doped cell in VASP (64 atoms): 8,380 s on 32 vCPUs (AMD EPYC).", "HSE06 bands of the undoped cell in VASP (64 atoms): 6,971 s on 32 vCPUs (AMD EPYC).", "HSE06 bands of the undoped cell with carriers in a uniform background in VASP (64 atoms): 6,641 s on 32 vCPUs (Intel Xeon)."]}